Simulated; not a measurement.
{"formula": "BaAgIn2Pb", "space_group": "I4mm", "property": "electric field gradients and quadrupole couplings", "method": {"name": "r²SCAN", "program": "dft", "known_error": "In our tests on 74 crystals, 83 quadrupole couplings of various elements lay typically 10% from the measured ones, and within 25% four times in five, though small ones can be far off."}, "notes": ["The gradients are for atoms at rest. Vzz is the tensor's principal value of largest size. A coupling is the size of eQVzz/h, for the isotope's tabulated quadrupole moment Q (Stone, IAEA, INDC(NDS)-0833, 2021).", "Spin–orbit coupling is left out, which can move the gradients at and beside In and Pb. In our tests it moved some heavy elements' by next to nothing, and Bi's in Bi₂Se₃ by over half.", "We haven't compared a gradient at Pb with measurement, so the known error doesn't cover it."], "caution": "Some of these results are doubtful; see the notes after them.", "structure": {"cell": {"a": 4.851, "c": 12.497}, "sites": [["Ba", "2a", 0, 0, 0], ["Ag", "2a", 0, 0, 0.3802], ["In", "4b", 0, 0.5, 0.2639], ["Pb", "2a", 0, 0, 0.6089]], "relaxed_in": "r²SCAN", "starting_structure": "a guess, made by putting other elements into another crystal's structure, and relaxing or resizing it with learned potentials"}, "values": {"sites": {"Ba": {"Vzz_1e21_V_per_m2": 3.79, "asymmetry": 0.0, "isotope": "137Ba", "quadrupole_coupling_size_MHz": 21.7, "highest_NQR_line_MHz": 10.8}, "Ag": {"Vzz_1e21_V_per_m2": -0.99, "asymmetry": 0.0}, "In": {"Vzz_1e21_V_per_m2": -7.6, "asymmetry": 1.0, "isotope": "115In", "quadrupole_coupling_size_MHz": 142, "highest_NQR_line_MHz": 21.6}, "Pb": {"Vzz_1e21_V_per_m2": -4.91, "asymmetry": 0.0}}}, "ground_state": {"method": "r²SCAN", "program": "dft", "energy_above_hull_meV_per_atom": 0, "magnetic_order": "none"}, "notes_on_the_results": {"notes": ["By Löwdin's projections, In's p orbital along the axis of Vzz holds 0.76 electrons, and the two across it 0.62 each on average. These counts move charge from anions to cations, so they compare only between sites with like neighbours, and to about 0.03 electron. In our tests an imbalance of under 0.2 electron followed the gradient poorly.", "At Ba, Ag and Pb, a coarser mesh of k-points may change the gradient by up to a quarter, or by 0.04 × 10²¹ V/m² where it is small.", "Where the asymmetry is near 1, Vzz's sign and axis say little."]}, "run_times": {"this_property": ["r²SCAN single point with electric field gradients (5 atoms, 3,087 k-points): 16 s on 16 vCPUs (Intel Xeon).", "r²SCAN single point with electric field gradients (5 atoms, 1,600 k-points): 30 s on 4 vCPUs (Intel Xeon).", "r²SCAN single point (5 atoms, 576 k-points): 17 s on 4 vCPUs (Intel Xeon).", "Together these used 7.4 vCPU-minutes."]}}